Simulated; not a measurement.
{"series": "Knocking Si, kicked with any ligands of its own, off Si(100)-(2×1), with one H on each dimer atom, along the normal, after a modification (1 in the cell, or 0.8 per nm²)", "what_changes": "the modifier, and with it the site", "about": "These values are gathered from the members' own records, and the series may have further members that aren't given here. A pair of members is compared in the methods that have both. The methods disagree on it if two put it in opposite orders, each by more than any stated margin, and it's otherwise too close to tell if one is within that margin. Signs are counted likewise. A percentage is null where the mean size is within the margin. Agreement between methods doesn't show that they're right.", "quantities": [{"quantity": "the least kick that takes it off, in eV", "methods_and_checks": ["Molecular dynamics in r²SCAN in VASP, on few k-points, with each threshold found to within 3%. Where surfaces are compared, each has one site, chosen for its few bonds to the host, and beside a foreign atom if any is. It needn't be the easiest site. A group's atoms all get the same velocity, and the threshold for a recoil of just one of them could be quite different. A sample was searched again in other functionals. Three thresholds in r²SCAN were checked against electron-beam damage. A threshold's largest part is the energy to free an atom, which was checked by 24 elements' cohesive energies, without zero-point or spin–orbit terms. In r²SCAN those are a mean of 0.36 eV (6%) off, and the differences between elements 0.51 eV (25%), of which 94% have the right sign. The three thresholds meet the marks that were set beforehand, but those differences miss theirs, of 20%, so a comparison between elemental solids is rough."], "members": [{"member": "H replaced by Br: SiBr from atom 70, with 3 bonds to Si", "note": "Si leaves. A weaker kick tears the group apart, so this doesn't show how strongly its leading atom is held. Its own record lists doubts.", "r²SCAN": 18.5}, {"member": "H replaced by Cl: SiCl from atom 71, with 3 bonds to Si", "note": "After a weaker kick it comes back while moving fast sideways, and might then bounce off.", "r²SCAN": 9.48}, {"member": "H replaced by F: SiF from atom 68, with 3 bonds to Si", "note": "After a weaker kick it comes back while moving fast sideways, and might then bounce off.", "r²SCAN": 8.46}, {"member": "H replaced by I: SiI from atom 64, with 3 bonds to Si", "note": "A weaker kick tears the group apart, so this doesn't show how strongly its leading atom is held. Its own record lists doubts.", "r²SCAN": 32.1}, {"member": "added HCl: SiH₂ from atom 71, with 2 bonds to Si", "r²SCAN": 6.27}, {"member": "added HF: SiHF from atom 69, with 2 bonds to Si", "r²SCAN": 5.97}]}, {"quantity": "the frozen removal energy, in eV", "methods_and_checks": ["In VASP, on few k-points. The energy to take the kicked atoms far away with every atom frozen, theirs and the slab's, as single points on the r²SCAN structure. The slab and the free atoms are each neutral, and each the lowest that a few starting spins led to. The other methods start from r²SCAN's electronic states, and only rVV10 has long-range dispersion. Nothing relaxes, so it's more than a desorption energy. It can't be measured."], "members": [{"member": "H replaced by Br: SiBr from atom 70, with 3 bonds to Si", "note": "Its own record lists doubts.", "r²SCAN": 6.41, "r²SCAN+rVV10": 6.65, "PBEsol": 6.42, "RPBE": 5.65, "HSE06": 6.48}, {"member": "H replaced by Cl: SiCl from atom 71, with 3 bonds to Si", "r²SCAN": 6.41, "r²SCAN+rVV10": 6.63, "PBEsol": 6.42, "RPBE": 5.67, "HSE06": 6.48}, {"member": "H replaced by F: SiF from atom 68, with 3 bonds to Si", "r²SCAN": 6.41, "r²SCAN+rVV10": 6.58, "PBEsol": 6.41, "RPBE": 5.7, "HSE06": 6.47}, {"member": "H replaced by I: SiI from atom 64, with 3 bonds to Si", "note": "Its own record lists doubts.", "r²SCAN": 6.42, "r²SCAN+rVV10": 6.69, "PBEsol": 6.44, "RPBE": 5.64, "HSE06": 6.5}, {"member": "added HCl: SiH₂ from atom 71, with 2 bonds to Si", "r²SCAN": 5.1, "r²SCAN+rVV10": 5.17, "PBEsol": 5.06, "RPBE": 4.37, "HSE06": 5.06}, {"member": "added HF: SiHF from atom 69, with 2 bonds to Si", "r²SCAN": 4.46, "r²SCAN+rVV10": 4.67, "PBEsol": 4.39, "RPBE": 3.7, "HSE06": 4.41}], "agreement": {"margin": 0.1, "all methods": {"on_each_member's_sign": {"agree": 6, "disagree": 0}, "on_each_pair's_order": {"agree": 9, "disagree": 0, "too_close_to_tell": 6}}, "r²SCAN+rVV10 against r²SCAN": {"on_each_member's_sign": {"agree": 6, "disagree": 0}, "on_each_pair's_order": {"agree": 9, "disagree": 0, "too_close_to_tell": 6}, "mean_difference": 0.197, "mean_absolute_difference_as_percent_of_the_mean_size": 3.4, "mean_absolute_difference_in_changes_between_members_as_percent_of_their_mean_size": 8.9}, "PBEsol against r²SCAN": {"on_each_member's_sign": {"agree": 6, "disagree": 0}, "on_each_pair's_order": {"agree": 9, "disagree": 0, "too_close_to_tell": 6}, "mean_difference": -0.0117, "mean_absolute_difference_as_percent_of_the_mean_size": 0.4, "mean_absolute_difference_in_changes_between_members_as_percent_of_their_mean_size": 4.4}, "RPBE against r²SCAN": {"on_each_member's_sign": {"agree": 6, "disagree": 0}, "on_each_pair's_order": {"agree": 9, "disagree": 0, "too_close_to_tell": 6}, "mean_difference": -0.747, "mean_absolute_difference_as_percent_of_the_mean_size": 12.7, "mean_absolute_difference_in_changes_between_members_as_percent_of_their_mean_size": 3.4}, "HSE06 against r²SCAN": {"on_each_member's_sign": {"agree": 6, "disagree": 0}, "on_each_pair's_order": {"agree": 9, "disagree": 0, "too_close_to_tell": 6}, "mean_difference": 0.0317, "mean_absolute_difference_as_percent_of_the_mean_size": 1.1, "mean_absolute_difference_in_changes_between_members_as_percent_of_their_mean_size": 7.2}}}]}